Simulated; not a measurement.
{"formula": "CuHgNiF6", "space_group": "P4_2nm", "property": "orbital make-up of the electronic states", "method": {"name": "r²SCAN+U (U = 3 eV on Cu and 2.4 eV on Ni), with Löwdin's projections of the states", "program": "our DFT code", "known_error": "In our tests on eleven compounds of Cr to Ni, VASP's U, which acts on other orbitals than our DFT code's, gave the d states 1 to 9 points more of the valence edge, in one made the lowest empty state another band's, and moved the d states' centre up by up to 0.4 eV and the anion's p down by up to 0.6 in the five where those were compared, while another choice of orbitals often changes a share by 10 to 60% of itself."}, "notes": ["Our DFT code projects the states on free atoms' orbitals, made orthogonal by Löwdin's method, and our own script averages over energy, so counts and shares are approximate.", "A shell's centre is the mean energy of the middle 80% of its filled states, over all its element's atoms, and its marks are the means around their 10% and 90% points. Its count includes its share of the bonds, so a formally empty shell has one too.", "What a shell has below the lowest energy that is counted, as in the 2s bands of N, O and F, is left out, so its count can be short.", "Energies are from the valence-band top, and states are counted down to −12 eV, or −17 for Hg 5d. A shell may have gaps between its marks, so its centre is a mean and needn't be a level. Weight in a distant band can pull a mark far out, and the centre too.", "The U lowers the filled states of the shell that it acts on and raises the empty ones, so these figures depend on its size.", "The shares of the highest filled and the lowest empty state are means over any states that are degenerate with them. Those within 0.3 eV can differ, since a flatter band nearby can outweigh that state.", "The rest of the states lies in shells that aren't named, such as most elements' outer s, or in no orbital, as between the atoms. Most metals' empty p shells aren't projected on, so their neighbours' counts and shares take in part of that weight.", "These states are calculated without spin–orbit coupling, which would split Hg 5d.", "The remaining notes are on the crystal's structure and ground state.", "In our tests on five chlorides and bromides, the gap in r²SCAN with a U was up to 1.5 eV too narrow. We have tested no fluoride, whose gap may be several eV too narrow.", "r²SCAN+U can choose the wrong magnetic order, or give one to a crystal that really has none.", "Where Cu is beyond divalent, the gap and the moments can be false: r²SCAN with a U gave both to LaCuO₃, whose films are paramagnetic metals (Wang et al., arXiv:2504.07369, 2025)."], "caution": "The crystal's structure or ground state is in some doubt; see the notes after the results.", "values": {"filled_shells": {"Cu 3d": {"electrons_per_atom": 9.1, "centre_eV": -3.17, "lower_mark_eV": -5.5, "upper_mark_eV": -1.1}, "Hg 5d": {"electrons_per_atom": 9.9, "centre_eV": -4.14, "lower_mark_eV": -5.7, "upper_mark_eV": -1.4}, "Ni 3d": {"electrons_per_atom": 8.1, "centre_eV": -2.03, "lower_mark_eV": -5.0, "upper_mark_eV": -0.6}, "F 2p": {"electrons_per_atom": 5.7, "centre_eV": -3.28, "lower_mark_eV": -5.5, "upper_mark_eV": -1.2}}, "shares_within_0.3_eV_of_the_valence_band_top_percent": {"F 2p": 49, "Cu 3d": 30, "Ni 3d": 12, "Hg 5d": 7, "the rest": 2}, "shares_within_0.3_eV_of_the_conduction_band_bottom_percent": {"Cu 3d": 78, "F 2p": 14, "the rest": 7}, "shares_of_the_highest_filled_state_percent": {"F 2p": 52, "Cu 3d": 25, "Ni 3d": 13, "Hg 5d": 9, "the rest": 1}, "shares_of_the_lowest_empty_state_percent": {"Cu 3d": 78, "F 2p": 10, "the rest": 11}, "other_spins_edge_below_the_valence_band_top_eV": 0.26, "other_spins_edge_above_the_conduction_band_bottom_eV": 0.24, "top_and_bottom_have_opposite_spins": false}, "structure": {"cell": {"a": 4.811, "c": 9.962}, "sites": [["Cu", "2a", 0, 0, 0], ["Hg", "2a", 0, 0, 0.3288], ["Ni", "2a", 0, 0, 0.66], ["F", "4c", 0.1781, 0.1781, 0.8237], ["F", "4c", 0.2132, 0.2132, 0.1463], ["F", "4c", 0.218, 0.218, 0.5134]], "relaxed_in": "r²SCAN+U (U = 3 eV on Cu and 2.4 eV on Ni)", "starting_structure": "a calculated one from the Alexandria database"}, "ground_state": {"method": "r²SCAN+U", "program": "our DFT code", "energy_above_hull_meV_per_atom": 53, "magnetic_order": "ferrimagnetic", "kind_of_order_is_decided_in_this_method": false}, "notes_on_the_results": {"notes": ["The remaining notes are on the crystal's structure and ground state.", "The magnetic order is undecided, since the lowest states are too close to rank with confidence.", "The electrons with a U may settle in several states, and this is the lowest that a search found in this cell."]}, "run_times": {"this_property": ["Our DFT code, r²SCAN+U single point with density of states (18 atoms, 75 k-points, 864-point k-mesh for the density of states, spin-polarised): 81 s on 16 vCPUs (Intel Xeon)."]}}